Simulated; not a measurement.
{"material": "NbAl₃ on F-terminated diamond(110)", "family": "contacts to diamond", "design": {"semiconductor": "diamond", "face": "(110)", "contact": "NbAl3", "termination": "F"}, "name": "NbAl₃ on F-terminated diamond(110)", "semiconductor": "diamond", "semiconductor_face": "(110)", "contact": "NbAl3", "contact_structure": "D0₂₂", "contact_space_group": "I4/mmm", "spin": "none, so any magnetic order is left out", "terminating_element": "F", "segregated_element": null, "method": "Periodic cells of alternating semiconductor and contact, each with two interfaces and its own orientation of the contact, which takes the strain. The learned potential PET-MAD chose each cell's endings and arrangement. Our DFT code then relaxed all but the semiconductor's middle in r²SCAN (PAW, 480 eV). A barrier joins r²SCAN's Fermi level to the bulk's HSE06 band edges through the electrostatic potential in that middle, with spin–orbit coupling in the valence edge. It and the interface energy are means of the cell's two interfaces. The interface energy is against the bulk semiconductor and the strained contact, whose strain energy is the learned potential's, at the chemical potentials given, which are in the middle of any range that is left free, and against the pure element for any added atoms. That with no reservoir has each cell at the potentials that favour it least, of those that the two crystals allow. A relaxation has settled once its forces are under 0.12 eV/Å and the next step promises under 0.03 eV, or once they are under 0.35 eV/Å and two steps have gained under 0.03 eV.", "check_against_measurements": {"summary": "This method failed its comparison with measurements on such contacts. Against published hole barriers of 38 contacts on bare or terminated diamond, it was 0.62 eV off (root mean square), and 0.31 eV too high on average. The difference between two contacts or terminations was 0.66 eV off, which ties with the 0.67 eV of predicting none. Compounds and interface energies are unchecked. That comparison came before terminated faces were made to keep their order, and a rerun of most of those cases was no better. The calculated gap is 5.30 eV, against a measured 5.47 (as quoted by Baumann and Nemanich, Journal of Applied Physics 83, 2072, 1998). So these values are this method's, and aren't known to be a real contact's.", "properties": {}}, "notes": ["the interface energy includes the added atoms' binding, against their own gas or crystal, so it can be negative", "every interface is clean and at 0 K; the search lets the outer 3 to 4 Å of each crystal mix, which for a reactive metal can take up most or all of the contact, as that may be only 11 Å thick", "the search is short and can miss the lowest arrangement, and the barriers have no image lowering or band bending", "the k-mesh is shifted to leave out the zone's centre, so states at a band's very edge aren't sampled; a negative barrier means that the Fermi level lies in the band, and its size is rough", "VASP supplied the band edges' small steps from the k-mesh to the true extrema, and the spin–orbit shift", "each face has one terminating atom for each of its outer atoms, and the search favoured arrangements that keep that layer on it under the contact"], "caution": "Some of these results are doubtful; see the notes after them.", "electron_barrier_eV": 2.25, "hole_barrier_eV": 3.05, "hse06_band_gap_eV": 5.3, "interface_energy_J_per_m2": -3.57, "interface_energy_with_no_reservoir_J_per_m2": -3.48, "values_are": "means over the cells", "cells_without_a_result": 0, "barrier_standard_error_eV": 0.7, "barrier_standard_error_is": "from these cells' scatter", "chemical_potentials_against_the_elements_eV": {"C": 0.0, "Nb": -0.96, "Al": -0.32}, "cells": [{"contact_face": "(101)", "contact_strains_percent": [2.4, -2.8], "area_angstrom2": 35.9, "formula": "C112Al26F16Nb8", "electron_barrier_eV": 3.04, "hole_barrier_eV": 2.26, "interface_energy_J_per_m2": -3.93, "k_mesh": [6, 4, 1], "largest_force_eV_per_angstrom": 0.148, "relaxation_settled": false, "thickest_mixed_layer_angstrom": 0.0, "contact_atoms": 34, "contact_atoms_over_3.6_angstrom_from_the_semiconductors": 34, "structure_from_the_learned_potential": {"lattice_angstrom": [[-5.035, 0.0, 0.0], [-2.518, -7.121, 0.0], [1.111, 3.16, 36.886]], "species": ["Al", "Al", "Nb", "Nb", "Al", "Al", "Al", "Al", "F", "F", "F", "F", "F", "F", "F", "F", "C", "C", "C", "C", "C", "C", "C", "C", "C", "C", "C", "C", "C", "C", "C", "C", "C", "C", "C", "C", "C", "C", "C", "C", "C", "C", "C", "C", "C", "C", "C", "C", "C", "C", "C", "C", "C", "C", "C", "C", "C", "C", "C", "C", "C", "C", "C", "C", "C", "C", "C", "C", "C", "C", "C", "C", "C", "C", "C", "C", "C", "C", "C", "C", "C", "C", "C", "C", "C", "C", "C", "C", "C", "C", "C", "C", "C", "C", "C", "C", "C", "C", "C", "C", "C", "C", "C", "C", "C", "C", "C", "C", "C", "C", "C", "C", "C", "C", "C", "C", "C", "C", "C", "C", "C", "C", "C", "C", "C", "C", "C", "C", "F", "F", "F", "F", "F", "F", "F", "F", "Al", "Al", "Al", "Al", "Nb", "Nb", "Al", "Al", "Al", "Al", "Al", "Al", "Nb", "Nb", "Al", "Al", "Al", "Al", "Al", "Al", "Nb", "Nb", "Al", "Al", "Al", "Al"], "cartesian_positions_angstrom": [[-2.77, -2.086, -12.79], [-4.033, -5.644, -12.772], [-5.23, -3.123, -11.952], [-6.482, -6.672, -11.945], [-2.668, -4.13, -11.077], [-1.4, -0.58, -11.081], [-3.95, -1.578, -10.17], [-5.289, -5.097, -10.067], [-6.29, -5.727, -8.224], [-3.783, -2.167, -8.235], [-3.778, -5.731, -8.209], [-1.255, -2.179, -8.185], [-2.53, -3.88, -8.069], [-5.035, -3.888, -8.076], [-2.519, -0.321, -8.059], [-5.036, -0.314, -8.06], [-3.777, -5.302, -6.875], [-6.295, -5.293, -6.867], [-1.26, -1.747, -6.874], [-2.521, -4.469, -6.85], [-3.78, -1.735, -6.862], [-5.035, -4.471, -6.829], [-2.514, -0.919, -6.844], [-5.043, -0.911, -6.835], [-3.776, -6.258, -5.681], [-6.291, -6.245, -5.67], [-3.774, -2.689, -5.671], [-1.265, -2.684, -5.676], [-2.518, -3.552, -5.657], [-5.039, -3.535, -5.65], [-2.51, -7.108, -5.653], [-5.039, -7.118, -5.66], [-6.294, -5.333, -4.408], [-3.78, -5.342, -4.412], [-3.779, -1.776, -4.401], [-1.261, -1.78, -4.409], [-5.034, -4.454, -4.404], [-2.523, -4.456, -4.401], [-2.52, -0.893, -4.399], [-5.037, -0.892, -4.404], [-5.036, -3.561, -3.147], [-6.294, -6.231, -3.147], [-2.518, -3.561, -3.147], [-3.777, -6.231, -3.147], [-2.518, 0.0, -3.147], [-3.777, -2.67, -3.147], [0.0, 0.0, -3.147], [-1.259, -2.67, -3.147], [-3.777, -1.78, -1.888], [-5.036, -4.451, -1.888], [-1.259, -1.78, -1.888], [-2.518, -4.451, -1.888], [-3.777, -5.341, -1.888], [-2.518, -0.89, -1.888], [-6.294, -5.341, -1.888], [-5.036, -0.89, -1.888], [-2.518, 0.0, -0.629], [-3.777, -2.67, -0.629], [0.0, 0.0, -0.629], [-1.259, -2.67, -0.629], [-2.518, -3.561, -0.629], [-3.777, -6.231, -0.629], [-5.036, -3.561, -0.629], [-6.294, -6.231, -0.629], [-3.777, -5.341, 0.629], [-2.518, -0.89, 0.629], [-6.294, -5.341, 0.629], [-5.036, -0.89, 0.629], [-1.259, -1.78, 0.629], [-2.518, -4.451, 0.629], [-3.777, -1.78, 0.629], [-5.036, -4.451, 0.629], [-2.518, -3.561, 1.888], [-3.777, -6.231, 1.888], [-5.036, -3.561, 1.888], [-6.294, -6.231, 1.888], [0.0, 0.0, 1.888], [-1.259, -2.67, 1.888], [-2.518, 0.0, 1.888], [-3.777, -2.67, 1.888], [-1.259, -1.78, 3.147], [-2.518, -4.451, 3.147], [-3.777, -1.78, 3.147], [-5.036, -4.451, 3.147], [-6.294, -5.341, 3.147], [-5.036, -0.89, 3.147], [-3.777, -5.341, 3.147], [-2.518, -0.89, 3.147], [-2.517, -3.559, 4.405], [-1.26, -2.67, 4.405], [-3.779, -2.672, 4.4], [-5.03, -7.122, 4.408], [-6.291, -6.233, 4.404], [-5.04, -3.56, 4.41], [-3.774, -6.227, 4.407], [-2.517, -7.121, 4.41], [-1.264, -1.777, 5.657], [-6.295, -5.344, 5.661], [-3.78, -1.784, 5.658], [-3.778, -5.338, 5.664], [-2.524, -0.896, 5.664], [-5.038, -4.451, 5.671], [-2.517, -4.452, 5.666], [-5.037, -0.896, 5.669], [-3.778, -6.236, 6.91], [-3.783, -2.66, 6.918], [-6.299, -6.229, 6.918], [-2.523, -3.55, 6.918], [-1.262, -2.66, 6.919], [-5.041, -7.118, 6.915], [-2.518, -7.12, 6.924], [-5.042, -3.551, 6.928], [-6.296, -5.321, 8.164], [-3.781, -1.772, 8.177], [-3.774, -5.331, 8.164], [-2.521, -4.457, 8.19], [-1.263, -1.761, 8.176], [-2.526, -0.906, 8.184], [-5.032, -4.466, 8.194], [-5.036, -0.909, 8.194], [-6.294, -6.245, 9.345], [-3.778, -2.693, 9.364], [-3.782, -6.24, 9.358], [-1.266, -2.691, 9.357], [-2.52, -7.059, 9.367], [-5.037, -7.071, 9.373], [-2.52, -3.514, 9.393], [-5.042, -3.508, 9.386], [-3.778, -2.077, 10.574], [-6.293, -5.643, 10.56], [-3.796, -5.641, 10.58], [-1.243, -2.087, 10.592], [-2.509, -0.386, 10.688], [-2.52, -3.931, 10.731], [-5.027, -0.369, 10.736], [-5.044, -3.925, 10.758], [-5.955, -3.329, 12.561], [-7.338, -6.879, 12.658], [-2.334, -0.746, 13.561], [-3.549, -4.308, 13.579], [-6.034, -5.326, 14.429], [-4.775, -1.782, 14.436], [-2.195, -2.797, 15.262], [-3.466, -6.364, 15.271], [-3.415, -0.279, 16.17], [-4.672, -3.84, 16.173], [-0.848, -1.325, 17.035], [-2.108, -4.885, 17.03], [-3.304, -2.349, 17.93], [-4.564, -5.912, 17.931], [-7.023, -6.94, 18.804], [-5.765, -3.381, 18.803], [-1.926, -0.866, 19.685], [-3.184, -4.427, 19.684], [-4.394, -1.908, 20.565], [-5.652, -5.468, 20.568], [-1.816, -2.938, 21.442], [-3.075, -6.496, 21.443], [-3.016, -0.404, 22.336], [-4.273, -3.96, 22.339], [-5.477, -1.453, 23.2], [-6.732, -5.011, 23.203]]}, "structure_relaxed_in_r2scan": {"lattice_angstrom": [[-5.035, 0.0, 0.0], [-2.518, -7.121, 0.0], [1.862, 3.251, 38.841]], "species": ["Al", "Al", "Nb", "Nb", "Al", "Al", "Al", "Al", "F", "F", "F", "F", "F", "F", "F", "F", "C", "C", "C", "C", "C", "C", "C", "C", "C", "C", "C", "C", "C", "C", "C", "C", "C", "C", "C", "C", "C", "C", "C", "C", "C", "C", "C", "C", "C", "C", "C", "C", "C", "C", "C", "C", "C", "C", "C", "C", "C", "C", "C", "C", "C", "C", "C", "C", "C", "C", "C", "C", "C", "C", "C", "C", "C", "C", "C", "C", "C", "C", "C", "C", "C", "C", "C", "C", "C", "C", "C", "C", "C", "C", "C", "C", "C", "C", "C", "C", "C", "C", "C", "C", "C", "C", "C", "C", "C", "C", "C", "C", "C", "C", "C", "C", "C", "C", "C", "C", "C", "C", "C", "C", "C", "C", "C", "C", "C", "C", "C", "C", "F", "F", "F", "F", "F", "F", "F", "F", "Al", "Al", "Al", "Al", "Nb", "Nb", "Al", "Al", "Al", "Al", "Al", "Al", "Nb", "Nb", "Al", "Al", "Al", "Al", "Al", "Al", "Nb", "Nb", "Al", "Al", "Al", "Al"], "cartesian_positions_angstrom": [[-3.13, -2.292, -13.937], [-4.377, -5.852, -14.019], [-5.598, -3.339, -13.152], [-6.851, -6.882, -13.13], [-2.969, -4.38, -12.259], [-1.737, -0.775, -12.263], [-4.34, -1.807, -11.324], [-5.388, -5.399, -11.476], [-6.294, -5.659, -8.222], [-3.555, -2.168, -9.917], [-3.766, -5.799, -8.134], [-1.26, -2.184, -8.214], [-2.63, -3.763, -8.019], [-4.918, -3.771, -8.03], [-2.608, -0.394, -8.121], [-4.943, -0.408, -8.132], [-3.774, -5.297, -6.873], [-6.293, -5.242, -6.927], [-1.258, -1.76, -6.925], [-2.539, -4.43, -6.851], [-3.776, -1.773, -6.751], [-5.01, -4.432, -6.855], [-2.553, -0.973, -6.901], [-4.998, -0.976, -6.904], [-3.775, -6.251, -5.691], [-6.294, -6.235, -5.717], [-3.775, -2.677, -5.624], [-1.257, -2.685, -5.681], [-2.518, -3.547, -5.634], [-5.031, -3.547, -5.636], [-2.512, -7.114, -5.696], [-5.04, -7.114, -5.693], [-6.294, -5.343, -4.418], [-3.776, -5.347, -4.41], [-3.777, -1.775, -4.376], [-1.258, -1.77, -4.419], [-5.038, -4.456, -4.402], [-2.514, -4.456, -4.4], [-2.52, -0.884, -4.412], [-5.032, -0.885, -4.412], [-5.036, -3.561, -3.147], [-6.294, -6.231, -3.147], [-2.518, -3.561, -3.147], [-3.777, -6.231, -3.147], [-2.518, 0.0, -3.147], [-3.777, -2.67, -3.147], [0.0, 0.0, -3.147], [-1.259, -2.67, -3.147], [-3.777, -1.78, -1.888], [-5.036, -4.451, -1.888], [-1.259, -1.78, -1.888], [-2.518, -4.451, -1.888], [-3.777, -5.341, -1.888], [-2.518, -0.89, -1.888], [-6.294, -5.341, -1.888], [-5.036, -0.89, -1.888], [-2.518, 0.0, -0.629], [-3.777, -2.67, -0.629], [0.0, 0.0, -0.629], [-1.259, -2.67, -0.629], [-2.518, -3.561, -0.629], [-3.777, -6.231, -0.629], [-5.036, -3.561, -0.629], [-6.294, -6.231, -0.629], [-3.777, -5.341, 0.629], [-2.518, -0.89, 0.629], [-6.294, -5.341, 0.629], [-5.036, -0.89, 0.629], [-1.259, -1.78, 0.629], [-2.518, -4.451, 0.629], [-3.777, -1.78, 0.629], [-5.036, -4.451, 0.629], [-2.518, -3.561, 1.888], [-3.777, -6.231, 1.888], [-5.036, -3.561, 1.888], [-6.294, -6.231, 1.888], [0.0, 0.0, 1.888], [-1.259, -2.67, 1.888], [-2.518, 0.0, 1.888], [-3.777, -2.67, 1.888], [-1.259, -1.78, 3.147], [-2.518, -4.451, 3.147], [-3.777, -1.78, 3.147], [-5.036, -4.451, 3.147], [-6.294, -5.341, 3.147], [-5.036, -0.89, 3.147], [-3.777, -5.341, 3.147], [-2.518, -0.89, 3.147], [-2.519, -3.561, 4.41], [-1.261, -2.671, 4.406], [-3.777, -2.671, 4.405], [-5.037, -7.12, 4.409], [-6.295, -6.232, 4.408], [-5.036, -3.56, 4.408], [-3.778, -6.232, 4.407], [-2.518, -7.121, 4.398], [-1.262, -1.78, 5.66], [-6.296, -5.34, 5.671], [-3.779, -1.782, 5.66], [-3.781, -5.339, 5.669], [-2.521, -0.889, 5.671], [-5.039, -4.452, 5.669], [-2.52, -4.455, 5.675], [-5.037, -0.888, 5.648], [-3.777, -6.227, 6.927], [-3.779, -2.676, 6.92], [-6.301, -6.228, 6.932], [-2.522, -3.563, 6.936], [-1.266, -2.675, 6.917], [-5.039, -7.113, 6.937], [-2.521, -7.119, 6.888], [-5.04, -3.565, 6.928], [-6.305, -5.332, 8.221], [-3.788, -1.767, 8.155], [-3.777, -5.332, 8.208], [-2.522, -4.454, 8.233], [-1.261, -1.765, 8.154], [-2.526, -0.906, 8.195], [-5.042, -4.469, 8.206], [-5.041, -0.898, 8.136], [-6.346, -6.325, 9.411], [-3.802, -2.653, 9.379], [-3.747, -6.317, 9.398], [-1.242, -2.651, 9.375], [-2.527, -7.133, 9.282], [-5.045, -7.101, 9.423], [-2.522, -3.467, 9.442], [-5.04, -3.513, 9.384], [-3.894, -2.012, 10.57], [-6.399, -5.78, 10.674], [-3.703, -5.735, 10.623], [-1.149, -2.009, 10.568], [-2.523, -0.431, 10.704], [-2.516, -3.9, 10.735], [-5.972, -0.09, 12.652], [-5.052, -4.033, 10.645], [-5.676, -3.427, 13.494], [-6.919, -6.99, 13.434], [-1.856, -0.878, 14.154], [-3.152, -4.418, 14.35], [-5.627, -5.448, 15.192], [-4.299, -1.931, 15.195], [-1.766, -2.903, 16.02], [-3.056, -6.536, 15.989], [-2.994, -0.403, 16.923], [-4.253, -3.968, 16.945], [-0.417, -1.448, 17.801], [-1.695, -5.012, 17.771], [-2.886, -2.477, 18.692], [-4.147, -6.042, 18.686], [-6.607, -7.065, 19.56], [-5.351, -3.515, 19.558], [-1.524, -0.986, 20.441], [-2.778, -4.552, 20.436], [-3.993, -2.026, 21.319], [-5.252, -5.588, 21.316], [-1.416, -3.061, 22.196], [-2.675, -6.618, 22.195], [-2.616, -0.514, 23.088], [-3.875, -4.104, 23.086], [-5.082, -1.572, 23.942], [-6.332, -5.137, 23.954]]}}, {"contact_face": "(101)", "contact_strains_percent": [3.3, -3.6], "area_angstrom2": 53.8, "formula": "C192Al39F24Nb12", "electron_barrier_eV": 2.86, "hole_barrier_eV": 2.44, "interface_energy_J_per_m2": -3.86, "rough_electron_barriers_at_the_semiconductors_upper_and_lower_faces_from_the_field_in_its_middle_eV": [3.02, 2.7], "k_mesh": [6, 4, 1], "largest_force_eV_per_angstrom": 0.281, "relaxation_settled": false, "thickest_mixed_layer_angstrom": 0.0, "contact_atoms": 51, "contact_atoms_over_3.6_angstrom_from_the_semiconductors": 51, "structure_from_the_learned_potential": {"lattice_angstrom": [[5.035, 0.0, 0.0], [0.0, 10.682, 0.0], [-2.534, 0.211, 39.24]], "species": ["Al", "Al", "Al", "Nb", "Nb", "Nb", "Al", "Al", "Al", "Al", "Al", "Al", "F", "F", "F", "F", "F", "F", "F", "F", "F", "F", "F", "F", "C", "C", "C", "C", "C", "C", "C", "C", "C", "C", "C", "C", "C", "C", "C", "C", "C", "C", "C", "C", "C", "C", "C", "C", "C", "C", "C", "C", "C", "C", "C", "C", "C", "C", "C", "C", "C", "C", "C", "C", "C", "C", "C", "C", "C", "C", "C", "C", "C", "C", "C", "C", "C", "C", "C", "C", "C", "C", "C", "C", "C", "C", "C", "C", "C", "C", "C", "C", "C", "C", "C", "C", "C", "C", "C", "C", "C", "C", "C", "C", "C", "C", "C", "C", "C", "C", "C", "C", "C", "C", "C", "C", "C", "C", "C", "C", "C", "C", "C", "C", "C", "C", "C", "C", "C", "C", "C", "C", "C", "C", "C", "C", "C", "C", "C", "C", "C", "C", "C", "C", "C", "C", "C", "C", "C", "C", "C", "C", "C", "C", "C", "C", "C", "C", "C", "C", "C", "C", "C", "C", "C", "C", "C", "C", "C", "C", "C", "C", "C", "C", "C", "C", "C", "C", "C", "C", "C", "C", "C", "C", "C", "C", "C", "C", "C", "C", "C", "C", "C", "C", "C", "C", "C", "C", "C", "C", "C", "C", "C", "C", "C", "C", "C", "C", "C", "C", "C", "C", "C", "C", "C", "C", "F", "F", "F", "F", "F", "F", "F", "F", "F", "F", "F", "F", "Al", "Al", "Al", "Al", "Al", "Al", "Nb", "Nb", "Nb", "Al", "Al", "Al", "Al", "Al", "Al", "Al", "Al", "Al", "Nb", "Nb", "Nb", "Al", "Al", "Al", "Al", "Al", "Al", "Al", "Al", "Al", "Nb", "Nb", "Nb", "Al", "Al", "Al", "Al", "Al", "Al"], "cartesian_positions_angstrom": [[3.718, 2.859, -15.253], [0.362, 6.418, -15.235], [2.04, 9.981, -15.228], [1.282, 3.908, -14.415], [2.952, 7.459, -14.394], [4.629, 0.338, -14.384], [2.207, 1.399, -13.547], [0.534, 8.499, -13.546], [3.886, 4.944, -13.55], [4.855, 2.422, -12.658], [1.528, 5.926, -12.575], [3.186, 9.494, -12.593], [2.515, 10.163, -10.766], [5.034, 3.059, -10.728], [5.024, 6.624, -10.714], [3.785, 8.332, -10.593], [2.51, 6.634, -10.714], [1.248, 4.783, -10.607], [-0.001, 10.195, -10.702], [1.263, 8.342, -10.591], [2.517, 3.07, -10.681], [3.786, 4.776, -10.587], [3.772, 1.216, -10.567], [1.268, 1.206, -10.578], [2.523, 9.745, -9.386], [1.258, 8.928, -9.361], [5.029, 6.191, -9.388], [3.776, 5.357, -9.355], [3.784, 8.925, -9.352], [2.518, 2.634, -9.372], [-0.0, 2.619, -9.37], [0.001, 9.761, -9.386], [2.517, 6.183, -9.38], [1.263, 1.801, -9.35], [1.254, 5.367, -9.357], [3.774, 1.803, -9.339], [2.522, 0.022, -8.195], [0.0, 7.137, -8.191], [1.262, 8.0, -8.171], [3.779, 7.996, -8.168], [1.256, 4.435, -8.171], [2.519, 7.138, -8.186], [-0.002, 3.579, -8.186], [5.032, 0.014, -8.182], [1.258, 0.876, -8.162], [3.776, 4.442, -8.163], [2.515, 3.576, -8.18], [3.779, 0.877, -8.153], [3.777, 8.9, -6.914], [2.521, 9.79, -6.925], [5.032, 6.226, -6.922], [1.259, 8.899, -6.916], [5.036, 9.792, -6.92], [3.776, 5.343, -6.913], [2.517, 6.228, -6.922], [1.255, 5.341, -6.914], [5.034, 2.666, -6.916], [3.776, 1.779, -6.907], [1.259, 1.78, -6.905], [2.518, 2.671, -6.914], [0.001, 7.124, -5.665], [3.778, 8.01, -5.662], [2.52, 0.001, -5.662], [3.78, 0.886, -5.657], [5.034, 3.561, -5.66], [0.002, -0.002, -5.659], [3.776, 4.451, -5.664], [2.518, 7.121, -5.662], [1.262, 8.012, -5.659], [1.258, 4.446, -5.662], [2.518, 3.559, -5.661], [1.26, 0.887, -5.656], [1.26, 8.902, -4.404], [2.518, 9.786, -4.403], [5.036, 2.666, -4.406], [-0.002, 6.228, -4.406], [3.777, 8.901, -4.404], [3.778, 5.336, -4.406], [2.52, 6.223, -4.404], [1.259, 1.781, -4.406], [3.778, 1.78, -4.403], [1.257, 5.339, -4.407], [5.038, 9.787, -4.404], [2.519, 2.668, -4.406], [0.0, 7.121, -3.147], [3.777, 4.451, -3.147], [0.0, 0.0, -3.147], [3.777, 8.011, -3.147], [0.0, 3.561, -3.147], [3.777, 0.89, -3.147], [2.518, 7.121, -3.147], [1.259, 4.451, -3.147], [2.518, 0.0, -3.147], [1.259, 8.011, -3.147], [2.518, 3.561, -3.147], [1.259, 0.89, -3.147], [1.259, 8.902, -1.888], [0.0, 6.231, -1.888], [1.259, 1.78, -1.888], [0.0, 9.792, -1.888], [1.259, 5.341, -1.888], [0.0, 2.67, -1.888], [3.777, 8.902, -1.888], [2.518, 6.231, -1.888], [3.777, 1.78, -1.888], [2.518, 9.792, -1.888], [3.777, 5.341, -1.888], [2.518, 2.67, -1.888], [2.518, 0.0, -0.629], [1.259, 8.011, -0.629], [2.518, 3.561, -0.629], [1.259, 0.89, -0.629], [2.518, 7.121, -0.629], [1.259, 4.451, -0.629], [0.0, 0.0, -0.629], [3.777, 8.011, -0.629], [0.0, 3.561, -0.629], [3.777, 0.89, -0.629], [0.0, 7.121, -0.629], [3.777, 4.451, -0.629], [3.777, 1.78, 0.629], [2.518, 9.792, 0.629], [3.777, 5.341, 0.629], [2.518, 2.67, 0.629], [3.777, 8.902, 0.629], [2.518, 6.231, 0.629], [1.259, 1.78, 0.629], [0.0, 9.792, 0.629], [1.259, 5.341, 0.629], [0.0, 2.67, 0.629], [1.259, 8.902, 0.629], [0.0, 6.231, 0.629], [0.0, 3.561, 1.888], [3.777, 0.89, 1.888], [0.0, 7.121, 1.888], [3.777, 4.451, 1.888], [0.0, 0.0, 1.888], [3.777, 8.011, 1.888], [2.518, 3.561, 1.888], [1.259, 0.89, 1.888], [2.518, 7.121, 1.888], [1.259, 4.451, 1.888], [2.518, 0.0, 1.888], [1.259, 8.011, 1.888], [1.259, 5.341, 3.147], [0.0, 2.67, 3.147], [1.259, 8.902, 3.147], [0.0, 6.231, 3.147], [1.259, 1.78, 3.147], [0.0, 9.792, 3.147], [3.777, 5.341, 3.147], [2.518, 2.67, 3.147], [3.777, 8.902, 3.147], [2.518, 6.231, 3.147], [3.777, 1.78, 3.147], [2.518, 9.792, 3.147], [1.258, 4.446, 4.4], [2.52, 3.561, 4.404], [1.258, 8.008, 4.404], [3.777, 4.445, 4.405], [0.0, 0.0, 4.406], [5.036, 3.561, 4.408], [1.258, 0.884, 4.404], [-0.001, 7.123, 4.409], [3.777, 0.886, 4.406], [2.52, -0.002, 4.406], [2.52, 7.121, 4.404], [3.777, 8.007, 4.404], [2.515, 2.67, 5.658], [3.78, 8.9, 5.658], [1.258, 1.78, 5.657], [3.781, 5.342, 5.658], [1.26, 5.342, 5.657], [0.001, 6.228, 5.66], [3.777, 1.783, 5.658], [5.037, 9.788, 5.66], [5.036, 2.669, 5.664], [1.259, 8.898, 5.661], [2.52, 6.229, 5.661], [2.519, 9.785, 5.667], [1.255, 0.889, 6.908], [3.771, 0.894, 6.907], [1.258, 4.45, 6.91], [3.78, 8.013, 6.914], [1.263, 8.009, 6.912], [3.78, 4.452, 6.913], [5.041, 7.12, 6.916], [2.523, 7.123, 6.916], [2.518, 3.565, 6.911], [5.033, 0.004, 6.916], [5.039, 3.565, 6.918], [2.515, 0.009, 6.914], [3.774, 1.793, 8.159], [1.262, 8.916, 8.164], [1.259, 1.795, 8.162], [1.257, 5.35, 8.166], [3.78, 8.915, 8.168], [3.78, 5.355, 8.166], [2.516, 2.659, 8.176], [2.52, 9.773, 8.184], [0.001, 9.777, 8.179], [5.032, 2.65, 8.188], [5.038, 6.213, 8.184], [2.517, 6.209, 8.181], [3.784, 0.867, 9.337], [1.261, 7.993, 9.352], [1.257, 0.87, 9.344], [3.776, 4.43, 9.349], [1.261, 4.425, 9.356], [3.776, 7.994, 9.359], [2.522, 0.057, 9.363], [5.037, 7.168, 9.376], [0.004, 0.038, 9.376], [5.033, 3.605, 9.381], [2.519, 7.161, 9.378], [2.52, 3.6, 9.379], [3.789, 1.458, 10.562], [1.257, 1.476, 10.559], [3.774, 8.581, 10.59], [1.276, 8.586, 10.592], [1.276, 5.016, 10.576], [3.796, 5.032, 10.582], [-0.002, 10.285, 10.69], [2.511, 3.167, 10.696], [2.515, 6.732, 10.716], [2.52, 10.302, 10.729], [-0.011, 6.744, 10.734], [5.019, 3.179, 10.765], [0.949, 7.39, 12.569], [4.349, 3.819, 12.595], [2.672, 0.218, 12.654], [0.28, 1.24, 13.531], [1.958, 4.825, 13.532], [3.634, 8.377, 13.54], [2.9, 2.303, 14.378], [4.574, 5.862, 14.388], [1.206, 9.413, 14.405], [0.454, 3.342, 15.214], [2.129, 6.904, 15.221], [3.81, 10.464, 15.24], [1.38, 0.82, 16.127], [3.058, 4.38, 16.12], [4.733, 7.936, 16.133], [3.959, 1.861, 16.978], [0.599, 5.416, 16.979], [2.276, 8.976, 16.987], [1.515, 2.904, 17.869], [3.192, 6.462, 17.874], [4.871, 10.025, 17.876], [2.429, 0.386, 18.732], [4.107, 3.946, 18.731], [0.75, 7.505, 18.734], [5.016, 1.424, 19.615], [1.659, 4.984, 19.614], [3.337, 8.546, 19.617], [2.564, 2.462, 20.492], [4.243, 6.026, 20.491], [0.886, 9.585, 20.495], [0.123, 3.506, 21.353], [1.802, 7.07, 21.357], [3.479, 10.627, 21.36], [1.035, 0.989, 22.248], [2.717, 4.556, 22.239], [4.395, 8.115, 22.248], [3.614, 2.03, 23.102], [0.262, 5.594, 23.099], [1.936, 9.152, 23.111]]}, "structure_relaxed_in_r2scan": {"lattice_angstrom": [[5.035, 0.0, 0.0], [0.0, 10.682, 0.0], [-3.011, 0.726, 40.803]], "species": ["Al", "Al", "Al", "Nb", "Nb", "Nb", "Al", "Al", "Al", "Al", "Al", "Al", "F", "F", "F", "F", "F", "F", "F", "F", "F", "F", "F", "F", "C", "C", "C", "C", "C", "C", "C", "C", "C", "C", "C", "C", "C", "C", "C", "C", "C", "C", "C", "C", "C", "C", "C", "C", "C", "C", "C", "C", "C", "C", "C", "C", "C", "C", "C", "C", "C", "C", "C", "C", "C", "C", "C", "C", "C", "C", "C", "C", "C", "C", "C", "C", "C", "C", "C", "C", "C", "C", "C", "C", "C", "C", "C", "C", "C", "C", "C", "C", "C", "C", "C", "C", "C", "C", "C", "C", "C", "C", "C", "C", "C", "C", "C", "C", "C", "C", "C", "C", "C", "C", "C", "C", "C", "C", "C", "C", "C", "C", "C", "C", "C", "C", "C", "C", "C", "C", "C", "C", "C", "C", "C", "C", "C", "C", "C", "C", "C", "C", "C", "C", "C", "C", "C", "C", "C", "C", "C", "C", "C", "C", "C", "C", "C", "C", "C", "C", "C", "C", "C", "C", "C", "C", "C", "C", "C", "C", "C", "C", "C", "C", "C", "C", "C", "C", "C", "C", "C", "C", "C", "C", "C", "C", "C", "C", "C", "C", "C", "C", "C", "C", "C", "C", "C", "C", "C", "C", "C", "C", "C", "C", "C", "C", "C", "C", "C", "C", "C", "C", "C", "C", "C", "C", "F", "F", "F", "F", "F", "F", "F", "F", "F", "F", "F", "F", "Al", "Al", "Al", "Al", "Al", "Al", "Nb", "Nb", "Nb", "Al", "Al", "Al", "Al", "Al", "Al", "Al", "Al", "Al", "Nb", "Nb", "Nb", "Al", "Al", "Al", "Al", "Al", "Al", "Al", "Al", "Al", "Nb", "Nb", "Nb", "Al", "Al", "Al", "Al", "Al", "Al"], "cartesian_positions_angstrom": [[3.893, 2.549, -16.025], [0.538, 6.114, -16.002], [2.254, 9.706, -15.95], [1.486, 3.575, -15.04], [3.169, 7.157, -15.034], [4.817, 0.046, -15.192], [2.264, 0.997, -14.099], [0.732, 8.3, -14.271], [4.017, 4.654, -14.205], [4.637, 2.142, -13.534], [1.305, 5.826, -13.489], [3.434, 9.315, -13.333], [2.363, 10.513, -12.568], [5.036, 2.997, -10.719], [5.03, 6.782, -10.595], [3.688, 8.518, -10.716], [2.522, 6.685, -10.665], [1.215, 4.829, -10.631], [0.002, 10.261, -10.697], [1.344, 8.501, -10.683], [2.519, 3.101, -10.639], [3.82, 4.822, -10.623], [3.667, 1.119, -10.552], [1.375, 1.125, -10.545], [2.516, 9.815, -9.274], [1.3, 9.011, -9.414], [5.034, 6.214, -9.368], [3.784, 5.364, -9.385], [3.732, 9.016, -9.418], [2.518, 2.616, -9.372], [0.001, 2.566, -9.422], [-0.0, 9.79, -9.422], [2.518, 6.19, -9.405], [1.282, 1.754, -9.357], [1.251, 5.369, -9.386], [3.755, 1.755, -9.36], [2.518, 0.005, -8.125], [-0.002, 7.152, -8.192], [1.26, 8.014, -8.215], [3.769, 8.013, -8.221], [1.254, 4.428, -8.198], [2.514, 7.141, -8.215], [-0.0, 3.55, -8.216], [5.036, 0.016, -8.181], [1.264, 0.872, -8.139], [3.78, 4.428, -8.196], [2.517, 3.566, -8.19], [3.772, 0.872, -8.141], [3.772, 8.903, -6.929], [2.518, 9.795, -6.88], [5.034, 6.237, -6.934], [1.262, 8.904, -6.927], [5.034, 9.783, -6.928], [3.778, 5.341, -6.934], [2.515, 6.231, -6.942], [1.253, 5.34, -6.934], [5.036, 2.668, -6.926], [3.778, 1.783, -6.908], [1.258, 1.781, -6.906], [2.517, 2.672, -6.918], [-0.001, 7.119, -5.668], [3.776, 8.007, -5.673], [2.519, -0.002, -5.641], [3.779, 0.891, -5.652], [5.035, 3.566, -5.671], [-0.001, -0.003, -5.665], [3.777, 4.455, -5.669], [2.517, 7.118, -5.674], [1.257, 8.008, -5.672], [1.258, 4.454, -5.67], [2.517, 3.566, -5.667], [1.257, 0.889, -5.651], [1.26, 8.899, -4.407], [2.518, 9.792, -4.395], [5.036, 2.672, -4.406], [-0.001, 6.23, -4.408], [3.776, 8.9, -4.407], [3.776, 5.341, -4.407], [2.517, 6.23, -4.41], [1.259, 1.781, -4.402], [3.777, 1.783, -4.402], [1.258, 5.341, -4.409], [5.036, 9.789, -4.406], [2.518, 2.673, -4.406], [0.0, 7.121, -3.147], [3.777, 4.451, -3.147], [0.0, 0.0, -3.147], [3.777, 8.011, -3.147], [0.0, 3.561, -3.147], [3.777, 0.89, -3.147], [2.518, 7.121, -3.147], [1.259, 4.451, -3.147], [2.518, 0.0, -3.147], [1.259, 8.011, -3.147], [2.518, 3.561, -3.147], [1.259, 0.89, -3.147], [1.259, 8.902, -1.888], [0.0, 6.231, -1.888], [1.259, 1.78, -1.888], [0.0, 9.792, -1.888], [1.259, 5.341, -1.888], [0.0, 2.67, -1.888], [3.777, 8.902, -1.888], [2.518, 6.231, -1.888], [3.777, 1.78, -1.888], [2.518, 9.792, -1.888], [3.777, 5.341, -1.888], [2.518, 2.67, -1.888], [2.518, 0.0, -0.629], [1.259, 8.011, -0.629], [2.518, 3.561, -0.629], [1.259, 0.89, -0.629], [2.518, 7.121, -0.629], [1.259, 4.451, -0.629], [0.0, 0.0, -0.629], [3.777, 8.011, -0.629], [0.0, 3.561, -0.629], [3.777, 0.89, -0.629], [0.0, 7.121, -0.629], [3.777, 4.451, -0.629], [3.777, 1.78, 0.629], [2.518, 9.792, 0.629], [3.777, 5.341, 0.629], [2.518, 2.67, 0.629], [3.777, 8.902, 0.629], [2.518, 6.231, 0.629], [1.259, 1.78, 0.629], [0.0, 9.792, 0.629], [1.259, 5.341, 0.629], [0.0, 2.67, 0.629], [1.259, 8.902, 0.629], [0.0, 6.231, 0.629], [0.0, 3.561, 1.888], [3.777, 0.89, 1.888], [0.0, 7.121, 1.888], [3.777, 4.451, 1.888], [0.0, 0.0, 1.888], [3.777, 8.011, 1.888], [2.518, 3.561, 1.888], [1.259, 0.89, 1.888], [2.518, 7.121, 1.888], [1.259, 4.451, 1.888], [2.518, 0.0, 1.888], [1.259, 8.011, 1.888], [1.259, 5.341, 3.147], [0.0, 2.67, 3.147], [1.259, 8.902, 3.147], [0.0, 6.231, 3.147], [1.259, 1.78, 3.147], [0.0, 9.792, 3.147], [3.777, 5.341, 3.147], [2.518, 2.67, 3.147], [3.777, 8.902, 3.147], [2.518, 6.231, 3.147], [3.777, 1.78, 3.147], [2.518, 9.792, 3.147], [1.261, 4.453, 4.41], [2.52, 3.565, 4.411], [1.26, 8.008, 4.405], [3.779, 4.453, 4.412], [0.002, 0.002, 4.403], [5.038, 3.564, 4.399], [1.261, 0.892, 4.402], [0.002, 7.119, 4.41], [3.777, 0.892, 4.4], [2.52, -0.001, 4.394], [2.52, 7.119, 4.408], [3.78, 8.009, 4.405], [2.522, 2.676, 5.674], [3.78, 8.898, 5.657], [1.262, 1.785, 5.656], [3.78, 5.342, 5.679], [1.264, 5.342, 5.676], [0.004, 6.23, 5.683], [3.78, 1.785, 5.654], [5.039, 9.791, 5.663], [5.039, 2.676, 5.65], [1.261, 8.899, 5.656], [2.522, 6.232, 5.678], [2.521, 9.791, 5.646], [1.267, 0.891, 6.906], [3.779, 0.892, 6.902], [1.26, 4.452, 6.944], [3.781, 8.016, 6.924], [1.264, 8.016, 6.924], [3.784, 4.453, 6.946], [5.04, 7.127, 6.945], [2.522, 7.122, 6.936], [2.522, 3.567, 6.952], [5.041, 0.006, 6.92], [5.039, 3.556, 6.903], [2.524, 0.003, 6.879], [3.778, 1.777, 8.154], [1.27, 8.932, 8.161], [1.268, 1.778, 8.161], [1.259, 5.352, 8.225], [3.779, 8.933, 8.158], [3.786, 5.353, 8.23], [2.523, 2.642, 8.219], [2.525, 9.815, 8.157], [0.008, 9.788, 8.193], [5.04, 2.646, 8.169], [5.04, 6.232, 8.246], [2.522, 6.217, 8.216], [3.777, 0.852, 9.381], [1.286, 8.046, 9.378], [1.281, 0.848, 9.39], [3.819, 4.361, 9.432], [1.225, 4.361, 9.425], [3.758, 8.046, 9.374], [2.529, 0.06, 9.298], [5.04, 7.231, 9.446], [0.01, 0.037, 9.419], [5.039, 3.559, 9.284], [2.522, 7.178, 9.39], [2.523, 3.576, 9.463], [3.853, 1.575, 10.515], [1.22, 1.536, 10.548], [3.673, 8.706, 10.545], [1.373, 8.713, 10.555], [1.163, 4.943, 10.654], [3.874, 4.934, 10.678], [0.017, 10.308, 10.716], [2.516, 3.178, 10.774], [2.523, 6.664, 10.649], [2.739, 10.582, 12.017], [0.004, 6.812, 10.745], [5.001, 2.789, 12.602], [0.991, 7.536, 13.592], [3.966, 3.935, 13.448], [2.488, 0.568, 13.505], [0.025, 1.57, 14.239], [1.646, 4.999, 14.38], [3.379, 8.606, 14.347], [2.582, 2.54, 15.314], [4.255, 6.094, 15.19], [0.898, 9.667, 15.251], [0.127, 3.56, 16.061], [1.838, 7.135, 16.113], [3.51, 10.712, 16.047], [1.047, 1.055, 16.971], [2.76, 4.615, 16.983], [4.418, 8.171, 16.954], [3.648, 2.085, 17.846], [0.292, 5.635, 17.828], [1.976, 9.22, 17.824], [1.216, 3.134, 18.737], [2.899, 6.693, 18.727], [4.573, 10.243, 18.732], [2.133, 0.612, 19.585], [3.817, 4.175, 19.592], [0.457, 7.734, 19.576], [4.718, 1.649, 20.46], [1.366, 5.212, 20.465], [3.036, 8.772, 20.459], [2.277, 2.682, 21.336], [3.959, 6.248, 21.347], [0.593, 9.799, 21.327], [-0.162, 3.735, 22.214], [1.516, 7.281, 22.225], [3.196, 10.844, 22.203], [0.756, 1.197, 23.065], [2.438, 4.765, 23.094], [4.117, 8.347, 23.098], [3.354, 2.249, 23.96], [-0.027, 5.815, 23.982], [1.637, 9.372, 23.938]]}}, {"contact_face": "(112)", "contact_strains_percent": [-0.8, -1.5], "area_angstrom2": 53.8, "formula": "C192Al36F24Nb12", "electron_barrier_eV": 0.85, "hole_barrier_eV": 4.45, "interface_energy_J_per_m2": -2.93, "k_mesh": [6, 4, 1], "largest_force_eV_per_angstrom": 0.277, "relaxation_settled": false, "thickest_mixed_layer_angstrom": 0.0, "contact_atoms": 48, "contact_atoms_over_3.6_angstrom_from_the_semiconductors": 48, "structure_from_the_learned_potential": {"lattice_angstrom": [[5.035, 0.0, 0.0], [0.0, 10.682, 0.0], [-1.754, -4.446, 38.379]], "species": ["Al", "Al", "Al", "Al", "Al", "Al", "Nb", "Nb", "Nb", "Nb", "Al", "Al", "Al", "Al", "Al", "Al", "F", "F", "F", "F", "F", "F", "F", "F", "F", "F", "F", "F", "C", "C", "C", "C", "C", "C", "C", "C", "C", "C", "C", "C", "C", "C", "C", "C", "C", "C", "C", "C", "C", "C", "C", "C", "C", "C", "C", "C", "C", "C", "C", "C", "C", "C", "C", "C", "C", "C", "C", "C", "C", "C", "C", "C", "C", "C", "C", "C", "C", "C", "C", "C", "C", "C", "C", "C", "C", "C", "C", "C", "C", "C", "C", "C", "C", "C", "C", "C", "C", "C", "C", "C", "C", "C", "C", "C", "C", "C", "C", "C", "C", "C", "C", "C", "C", "C", "C", "C", "C", "C", "C", "C", "C", "C", "C", "C", "C", "C", "C", "C", "C", "C", "C", "C", "C", "C", "C", "C", "C", "C", "C", "C", "C", "C", "C", "C", "C", "C", "C", "C", "C", "C", "C", "C", "C", "C", "C", "C", "C", "C", "C", "C", "C", "C", "C", "C", "C", "C", "C", "C", "C", "C", "C", "C", "C", "C", "C", "C", "C", "C", "C", "C", "C", "C", "C", "C", "C", "C", "C", "C", "C", "C", "C", "C", "C", "C", "C", "C", "C", "C", "C", "C", "C", "C", "C", "C", "C", "C", "C", "C", "C", "C", "C", "C", "C", "C", "C", "C", "C", "C", "C", "C", "F", "F", "F", "F", "F", "F", "F", "F", "F", "F", "F", "F", "Al", "Al", "Al", "Al", "Al", "Al", "Nb", "Nb", "Nb", "Nb", "Al", "Al", "Al", "Al", "Al", "Al", "Al", "Al", "Al", "Al", "Al", "Al", "Nb", "Nb", "Al", "Al", "Al", "Al", "Al", "Al", "Nb", "Nb"], "cartesian_positions_angstrom": [[2.39, -0.403, -15.789], [2.391, 4.938, -15.783], [-0.126, 8.948, -15.732], [-0.126, 6.267, -15.73], [-0.127, 3.605, -15.725], [-0.126, 0.93, -15.729], [2.401, 2.268, -15.716], [2.398, 7.61, -15.722], [3.798, -0.403, -13.55], [3.801, 4.939, -13.537], [1.329, 3.64, -13.458], [1.332, 6.233, -13.45], [1.325, 0.897, -13.456], [1.326, 8.985, -13.446], [3.945, 7.607, -13.352], [3.929, 2.269, -13.296], [3.784, 4.914, -10.726], [1.259, 8.474, -10.67], [5.028, 10.32, -10.624], [3.747, 8.48, -10.673], [3.776, 1.357, -10.667], [1.253, 1.351, -10.67], [1.261, 4.894, -10.659], [0.007, 6.768, -10.599], [2.496, 6.767, -10.596], [2.518, 10.331, -10.612], [5.032, 3.207, -10.588], [2.531, 3.196, -10.587], [3.777, 5.374, -9.407], [5.03, 9.76, -9.377], [1.256, 8.941, -9.385], [3.767, 8.946, -9.381], [1.258, 1.815, -9.38], [5.034, 6.199, -9.37], [1.258, 5.374, -9.381], [2.518, 6.195, -9.367], [2.517, 2.639, -9.348], [3.779, 1.817, -9.372], [2.51, 9.774, -9.368], [5.034, 2.642, -9.356], [3.781, 4.43, -8.197], [1.256, 7.991, -8.191], [3.768, 8.0, -8.189], [2.52, 3.573, -8.17], [5.037, 0.015, -8.185], [1.258, 0.875, -8.185], [2.515, 7.13, -8.179], [5.028, 7.132, -8.184], [3.776, 0.87, -8.185], [1.262, 4.438, -8.183], [2.516, 0.016, -8.174], [0.004, 3.568, -8.171], [5.037, 9.791, -6.926], [1.254, 8.9, -6.929], [3.779, 5.341, -6.929], [1.257, 5.345, -6.922], [3.772, 8.906, -6.922], [2.517, 6.224, -6.921], [0.0, 6.235, -6.923], [3.772, 1.777, -6.921], [2.507, 9.791, -6.919], [2.519, 2.674, -6.919], [5.034, 2.664, -6.913], [1.263, 1.78, -6.92], [3.777, 8.007, -5.663], [-0.003, -0.003, -5.66], [2.514, 0.0, -5.656], [1.261, 8.015, -5.661], [5.038, 7.124, -5.661], [3.778, 4.448, -5.661], [3.774, 0.886, -5.659], [2.517, 7.122, -5.666], [1.252, 0.884, -5.663], [-0.001, 3.56, -5.659], [1.257, 4.45, -5.662], [2.521, 3.563, -5.662], [2.517, 9.793, -4.396], [3.78, 5.343, -4.405], [3.774, 8.9, -4.405], [5.032, 9.791, -4.398], [1.259, 5.341, -4.398], [-0.001, 2.671, -4.4], [1.258, 8.903, -4.397], [1.256, 1.781, -4.403], [2.521, 6.231, -4.404], [2.514, 2.674, -4.402], [5.036, 6.23, -4.403], [3.773, 1.783, -4.4], [0.0, 7.121, -3.147], [3.777, 4.451, -3.147], [0.0, 0.0, -3.147], [3.777, 8.011, -3.147], [0.0, 3.561, -3.147], [3.777, 0.89, -3.147], [2.518, 7.121, -3.147], [1.259, 4.451, -3.147], [2.518, 0.0, -3.147], [1.259, 8.011, -3.147], [2.518, 3.561, -3.147], [1.259, 0.89, -3.147], [1.259, 8.902, -1.888], [0.0, 6.231, -1.888], [1.259, 1.78, -1.888], [0.0, 9.792, -1.888], [1.259, 5.341, -1.888], [0.0, 2.67, -1.888], [3.777, 8.902, -1.888], [2.518, 6.231, -1.888], [3.777, 1.78, -1.888], [2.518, 9.792, -1.888], [3.777, 5.341, -1.888], [2.518, 2.67, -1.888], [2.518, 0.0, -0.629], [1.259, 8.011, -0.629], [2.518, 3.561, -0.629], [1.259, 0.89, -0.629], [2.518, 7.121, -0.629], [1.259, 4.451, -0.629], [0.0, 0.0, -0.629], [3.777, 8.011, -0.629], [0.0, 3.561, -0.629], [3.777, 0.89, -0.629], [0.0, 7.121, -0.629], [3.777, 4.451, -0.629], [3.777, 1.78, 0.629], [2.518, 9.792, 0.629], [3.777, 5.341, 0.629], [2.518, 2.67, 0.629], [3.777, 8.902, 0.629], [2.518, 6.231, 0.629], [1.259, 1.78, 0.629], [0.0, 9.792, 0.629], [1.259, 5.341, 0.629], [0.0, 2.67, 0.629], [1.259, 8.902, 0.629], [0.0, 6.231, 0.629], [0.0, 3.561, 1.888], [3.777, 0.89, 1.888], [0.0, 7.121, 1.888], [3.777, 4.451, 1.888], [0.0, 0.0, 1.888], [3.777, 8.011, 1.888], [2.518, 3.561, 1.888], [1.259, 0.89, 1.888], [2.518, 7.121, 1.888], [1.259, 4.451, 1.888], [2.518, 0.0, 1.888], [1.259, 8.011, 1.888], [1.259, 5.341, 3.147], [0.0, 2.67, 3.147], [1.259, 8.902, 3.147], [0.0, 6.231, 3.147], [1.259, 1.78, 3.147], [0.0, 9.792, 3.147], [3.777, 5.341, 3.147], [2.518, 2.67, 3.147], [3.777, 8.902, 3.147], [2.518, 6.231, 3.147], [3.777, 1.78, 3.147], [2.518, 9.792, 3.147], [1.257, 4.45, 4.402], [1.259, 0.891, 4.398], [5.035, 7.129, 4.402], [3.776, 0.892, 4.401], [2.518, -0.002, 4.402], [-0.001, 0.002, 4.4], [1.261, 8.016, 4.396], [5.035, 3.562, 4.403], [2.517, 3.564, 4.398], [3.781, 8.018, 4.401], [3.778, 4.449, 4.4], [2.521, 7.126, 4.405], [1.261, 1.78, 5.66], [1.257, 5.344, 5.657], [3.777, 1.782, 5.656], [1.259, 8.9, 5.659], [2.515, 9.791, 5.663], [0.001, 6.228, 5.66], [3.78, 8.909, 5.657], [0.003, 9.79, 5.656], [2.52, 2.672, 5.658], [2.517, 6.226, 5.662], [0.001, 2.668, 5.665], [3.779, 5.342, 5.66], [3.776, 0.887, 6.908], [3.782, 4.452, 6.919], [1.262, 0.889, 6.914], [3.776, 8.014, 6.912], [0.002, 0.006, 6.914], [1.266, 4.453, 6.92], [2.523, 3.561, 6.924], [1.257, 8.007, 6.916], [-0.005, 7.123, 6.924], [2.517, 7.124, 6.925], [2.517, 0.004, 6.92], [0.006, 3.569, 6.927], [3.779, 5.353, 8.176], [1.264, 1.793, 8.172], [3.78, 1.793, 8.162], [1.259, 5.358, 8.178], [1.253, 8.912, 8.174], [3.771, 8.919, 8.172], [5.032, 9.779, 8.177], [2.527, 2.655, 8.185], [2.512, 9.778, 8.184], [0.002, 6.215, 8.189], [2.521, 6.218, 8.196], [0.003, 2.656, 8.194], [1.266, 0.86, 9.354], [3.78, 0.867, 9.347], [1.259, 7.989, 9.368], [3.781, 4.422, 9.363], [3.778, 7.992, 9.374], [0.002, 0.041, 9.37], [1.265, 4.425, 9.367], [5.034, 7.16, 9.381], [2.525, 0.04, 9.375], [2.52, 3.594, 9.376], [2.518, 7.164, 9.392], [0.005, 3.594, 9.405], [3.79, 1.437, 10.576], [1.258, 1.436, 10.581], [3.761, 5.001, 10.589], [1.25, 8.555, 10.609], [1.276, 4.99, 10.601], [3.78, 8.549, 10.62], [-0.001, 10.26, 10.662], [2.524, 10.256, 10.663], [5.05, 6.697, 10.67], [2.527, 3.137, 10.663], [2.515, 6.711, 10.688], [0.0, 3.163, 10.735], [-0.157, 0.496, 13.288], [4.86, 5.833, 13.342], [2.45, 7.21, 13.422], [2.449, 9.801, 13.442], [2.442, 4.457, 13.436], [2.448, 1.865, 13.44], [-0.024, 3.166, 13.526], [-0.022, 8.504, 13.54], [1.371, 0.494, 15.704], [1.373, 5.836, 15.707], [3.899, 9.838, 15.714], [3.896, 1.832, 15.708], [3.893, 7.174, 15.714], [3.898, 4.492, 15.712], [1.392, 3.164, 15.766], [1.394, 8.505, 15.774], [2.81, 0.493, 18.004], [2.81, 5.834, 18.004], [0.292, 1.828, 18.022], [0.293, 7.168, 18.026], [0.292, 9.841, 18.029], [0.292, 4.5, 18.024], [2.818, 8.506, 18.065], [2.817, 3.164, 18.061], [4.256, 8.504, 20.357], [4.255, 3.163, 20.352], [1.725, 9.839, 20.337], [1.724, 4.497, 20.333], [1.724, 7.169, 20.336], [1.722, 1.828, 20.336], [4.235, 5.834, 20.301], [4.235, 0.494, 20.303]]}, "structure_relaxed_in_r2scan": {"lattice_angstrom": [[5.035, 0.0, 0.0], [0.0, 10.682, 0.0], [-1.806, -4.443, 40.228]], "species": ["Al", "Al", "Al", "Al", "Al", "Al", "Nb", "Nb", "Nb", "Nb", "Al", "Al", "Al", "Al", "Al", "Al", "F", "F", "F", "F", "F", "F", "F", "F", "F", "F", "F", "F", "C", "C", "C", "C", "C", "C", "C", "C", "C", "C", "C", "C", "C", "C", "C", "C", "C", "C", "C", "C", "C", "C", "C", "C", "C", "C", "C", "C", "C", "C", "C", "C", "C", "C", "C", "C", "C", "C", "C", "C", "C", "C", "C", "C", "C", "C", "C", "C", "C", "C", "C", "C", "C", "C", "C", "C", "C", "C", "C", "C", "C", "C", "C", "C", "C", "C", "C", "C", "C", "C", "C", "C", "C", "C", "C", "C", "C", "C", "C", "C", "C", "C", "C", "C", "C", "C", "C", "C", "C", "C", "C", "C", "C", "C", "C", "C", "C", "C", "C", "C", "C", "C", "C", "C", "C", "C", "C", "C", "C", "C", "C", "C", "C", "C", "C", "C", "C", "C", "C", "C", "C", "C", "C", "C", "C", "C", "C", "C", "C", "C", "C", "C", "C", "C", "C", "C", "C", "C", "C", "C", "C", "C", "C", "C", "C", "C", "C", "C", "C", "C", "C", "C", "C", "C", "C", "C", "C", "C", "C", "C", "C", "C", "C", "C", "C", "C", "C", "C", "C", "C", "C", "C", "C", "C", "C", "C", "C", "C", "C", "C", "C", "C", "C", "C", "C", "C", "C", "C", "C", "C", "C", "C", "F", "F", "F", "F", "F", "F", "F", "F", "F", "F", "F", "F", "Al", "Al", "Al", "Al", "Al", "Al", "Nb", "Nb", "Nb", "Nb", "Al", "Al", "Al", "Al", "Al", "Al", "Al", "Al", "Al", "Al", "Al", "Al", "Nb", "Nb", "Al", "Al", "Al", "Al", "Al", "Al", "Nb", "Nb"], "cartesian_positions_angstrom": [[2.378, -0.407, -16.721], [2.38, 4.934, -16.722], [-0.113, 8.936, -16.684], [-0.113, 6.274, -16.684], [-0.112, 3.595, -16.683], [-0.113, 0.933, -16.683], [2.421, 2.264, -16.69], [2.42, 7.605, -16.692], [3.815, -0.407, -14.484], [3.815, 4.935, -14.484], [1.357, 3.642, -14.401], [1.356, 6.227, -14.402], [1.358, 0.886, -14.399], [1.357, 8.982, -14.401], [3.873, 7.605, -14.213], [3.875, 2.264, -14.212], [3.771, 4.877, -10.636], [1.258, 8.423, -10.632], [5.036, 10.283, -10.625], [3.775, 8.423, -10.628], [3.775, 1.303, -10.63], [1.257, 1.302, -10.631], [1.252, 4.866, -10.63], [0.01, 6.711, -10.629], [2.516, 6.712, -10.627], [2.521, 10.272, -10.629], [5.04, 3.147, -10.624], [2.522, 3.155, -10.626], [3.778, 5.37, -9.386], [5.036, 9.767, -9.386], [1.26, 8.931, -9.388], [3.778, 8.93, -9.385], [1.26, 1.808, -9.388], [5.037, 6.206, -9.386], [1.257, 5.366, -9.384], [2.516, 6.201, -9.387], [2.518, 2.645, -9.385], [3.776, 1.807, -9.386], [2.52, 9.765, -9.386], [5.036, 2.641, -9.381], [3.777, 4.439, -8.186], [1.259, 8.0, -8.189], [3.776, 7.998, -8.188], [2.519, 3.573, -8.185], [5.036, 0.013, -8.186], [1.258, 0.881, -8.186], [2.518, 7.132, -8.188], [5.035, 7.134, -8.186], [3.778, 0.878, -8.187], [1.259, 4.436, -8.185], [2.518, 0.015, -8.189], [-0.0, 3.573, -8.185], [5.034, 9.791, -6.926], [1.258, 8.902, -6.928], [3.777, 5.344, -6.927], [1.258, 5.342, -6.929], [3.774, 8.903, -6.929], [2.517, 6.233, -6.927], [0.001, 6.233, -6.926], [3.779, 1.779, -6.927], [2.515, 9.794, -6.93], [2.521, 2.67, -6.926], [5.037, 2.67, -6.927], [1.261, 1.781, -6.924], [3.776, 8.015, -5.667], [-0.0, 0.001, -5.667], [2.518, -0.004, -5.667], [1.257, 8.012, -5.669], [5.033, 7.121, -5.666], [3.78, 4.452, -5.668], [3.774, 0.89, -5.667], [2.517, 7.121, -5.666], [1.261, 0.891, -5.664], [0.002, 3.56, -5.668], [1.261, 4.451, -5.671], [2.521, 3.561, -5.668], [2.514, 9.793, -4.406], [3.778, 5.34, -4.407], [3.774, 8.903, -4.406], [5.036, 9.792, -4.408], [1.259, 5.338, -4.409], [0.0, 2.674, -4.407], [1.258, 8.899, -4.407], [1.26, 1.782, -4.405], [2.518, 6.23, -4.406], [2.521, 2.672, -4.408], [5.036, 6.232, -4.406], [3.78, 1.779, -4.407], [0.0, 7.121, -3.147], [3.777, 4.451, -3.147], [0.0, 0.0, -3.147], [3.777, 8.011, -3.147], [0.0, 3.561, -3.147], [3.777, 0.89, -3.147], [2.518, 7.121, -3.147], [1.259, 4.451, -3.147], [2.518, 0.0, -3.147], [1.259, 8.011, -3.147], [2.518, 3.561, -3.147], [1.259, 0.89, -3.147], [1.259, 8.902, -1.888], [0.0, 6.231, -1.888], [1.259, 1.78, -1.888], [0.0, 9.792, -1.888], [1.259, 5.341, -1.888], [0.0, 2.67, -1.888], [3.777, 8.902, -1.888], [2.518, 6.231, -1.888], [3.777, 1.78, -1.888], [2.518, 9.792, -1.888], [3.777, 5.341, -1.888], [2.518, 2.67, -1.888], [2.518, 0.0, -0.629], [1.259, 8.011, -0.629], [2.518, 3.561, -0.629], [1.259, 0.89, -0.629], [2.518, 7.121, -0.629], [1.259, 4.451, -0.629], [0.0, 0.0, -0.629], [3.777, 8.011, -0.629], [0.0, 3.561, -0.629], [3.777, 0.89, -0.629], [0.0, 7.121, -0.629], [3.777, 4.451, -0.629], [3.777, 1.78, 0.629], [2.518, 9.792, 0.629], [3.777, 5.341, 0.629], [2.518, 2.67, 0.629], [3.777, 8.902, 0.629], [2.518, 6.231, 0.629], [1.259, 1.78, 0.629], [0.0, 9.792, 0.629], [1.259, 5.341, 0.629], [0.0, 2.67, 0.629], [1.259, 8.902, 0.629], [0.0, 6.231, 0.629], [0.0, 3.561, 1.888], [3.777, 0.89, 1.888], [0.0, 7.121, 1.888], [3.777, 4.451, 1.888], [0.0, 0.0, 1.888], [3.777, 8.011, 1.888], [2.518, 3.561, 1.888], [1.259, 0.89, 1.888], [2.518, 7.121, 1.888], [1.259, 4.451, 1.888], [2.518, 0.0, 1.888], [1.259, 8.011, 1.888], [1.259, 5.341, 3.147], [0.0, 2.67, 3.147], [1.259, 8.902, 3.147], [0.0, 6.231, 3.147], [1.259, 1.78, 3.147], [0.0, 9.792, 3.147], [3.777, 5.341, 3.147], [2.518, 2.67, 3.147], [3.777, 8.902, 3.147], [2.518, 6.231, 3.147], [3.777, 1.78, 3.147], [2.518, 9.792, 3.147], [1.258, 4.452, 4.406], [1.259, 0.89, 4.406], [5.037, 7.122, 4.406], [3.777, 0.89, 4.405], [2.517, -0.002, 4.407], [0.0, -0.002, 4.408], [1.259, 8.014, 4.408], [5.035, 3.56, 4.407], [2.517, 3.56, 4.406], [3.777, 8.013, 4.407], [3.776, 4.451, 4.406], [2.517, 7.122, 4.405], [1.258, 1.781, 5.665], [1.259, 5.34, 5.667], [3.776, 1.779, 5.666], [1.26, 8.904, 5.667], [2.52, 9.793, 5.669], [-0.0, 6.231, 5.665], [3.777, 8.898, 5.669], [-0.001, 9.792, 5.669], [2.518, 2.672, 5.667], [2.517, 6.233, 5.666], [-0.002, 2.672, 5.668], [3.776, 5.34, 5.666], [3.778, 0.894, 6.928], [3.777, 4.452, 6.926], [1.258, 0.892, 6.924], [3.777, 8.009, 6.928], [-0.0, 0.001, 6.926], [1.257, 4.452, 6.927], [2.517, 3.563, 6.926], [1.259, 8.013, 6.926], [0.002, 7.12, 6.924], [2.516, 7.121, 6.926], [2.518, 0.003, 6.926], [-0.0, 3.56, 6.929], [3.777, 5.354, 8.187], [1.259, 1.791, 8.185], [3.776, 1.795, 8.189], [1.258, 5.354, 8.188], [1.259, 8.916, 8.185], [3.776, 8.912, 8.188], [5.034, 9.779, 8.185], [2.516, 2.66, 8.185], [2.52, 9.78, 8.185], [-0.0, 6.222, 8.186], [2.518, 6.22, 8.187], [0.001, 2.658, 8.191], [1.26, 0.864, 9.386], [3.778, 0.864, 9.387], [1.259, 7.985, 9.384], [3.774, 4.426, 9.388], [3.778, 7.982, 9.388], [0.001, 0.028, 9.382], [1.258, 4.426, 9.389], [5.037, 7.147, 9.388], [2.518, 0.027, 9.384], [2.516, 3.587, 9.387], [2.517, 7.147, 9.39], [-0.002, 3.591, 9.389], [3.782, 1.368, 10.63], [1.26, 1.368, 10.631], [3.773, 4.93, 10.631], [1.265, 8.484, 10.631], [1.26, 4.938, 10.629], [3.779, 8.485, 10.634], [-0.005, 10.21, 10.626], [2.517, 10.2, 10.627], [5.037, 6.637, 10.629], [2.509, 3.075, 10.628], [2.515, 6.634, 10.631], [-0.003, 3.08, 10.633], [-0.088, 0.49, 14.125], [4.948, 5.832, 14.13], [2.434, 7.209, 14.31], [2.433, 9.794, 14.307], [2.434, 4.453, 14.31], [2.434, 1.869, 14.309], [-0.024, 3.161, 14.389], [-0.024, 8.502, 14.391], [1.372, 0.491, 16.596], [1.372, 5.831, 16.598], [3.905, 9.841, 16.59], [3.904, 1.823, 16.59], [3.906, 7.164, 16.592], [3.904, 4.499, 16.59], [1.408, 3.161, 16.629], [1.411, 8.502, 16.629], [2.803, 0.491, 18.888], [2.802, 5.832, 18.889], [0.28, 1.827, 18.915], [0.28, 7.168, 18.916], [0.28, 9.836, 18.914], [0.28, 4.496, 18.915], [2.801, 8.502, 18.939], [2.8, 3.161, 18.938], [4.22, 8.502, 21.244], [4.221, 3.161, 21.243], [1.708, 9.839, 21.219], [1.708, 4.498, 21.22], [1.708, 7.166, 21.22], [1.708, 1.825, 21.219], [4.222, 5.832, 21.195], [4.222, 0.491, 21.194]]}}], "notes_on_the_results": {"notes": ["in cells 1 and 2 some or most of the terminating atoms have left the carbon, so the face is no longer as it's named", "the relaxation of cells 1, 2 and 3 stopped before it had settled, so those values aren't a fully relaxed interface's", "the search could add or remove atoms at the chemical potentials given, as if from a reservoir, and the interface energy includes what that gained; had the two crystals been their only source, with pure elements left over, the same cells would give −3.48 J/m², or less if those elements reacted in turn"]}, "run_times": ["structure search with the learned potential PET-MAD, 3 runs (162 to 267 atoms): 1,982 to 2,979 s each on 16 vCPUs (AMD EPYC).", "r²SCAN relaxation in our DFT code, 3 runs (162 to 267 atoms): 404 to 2,621 s each on 16 vCPUs (AMD EPYC, Intel Xeon).", "r²SCAN single point in our DFT code, 3 runs (162 to 267 atoms): 319 to 2,652 s each on 16 vCPUs (AMD EPYC, Intel Xeon)."]}